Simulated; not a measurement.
{"formula": "C20H22F6S2Sb", "space_group": "P-1", "property": "Bader charges", "method": {"name": "r²SCAN+rVV10, with Bader's analysis of the density", "program": "our DFT code", "known_error": "In our tests on over 100 crystals, our DFT code's and VASP's mean charges of an element differed by 0.01 e in the median, and by about 0.3 e at most, in perchlorates, where our DFT code's match a calculation with all the electrons."}, "notes": ["Sites are numbered by element in the order of the structure's list, and are given only where an element's atoms differ by 0.05 e or more.", "A Bader charge is not an oxidation state: in a salt it's usually smaller, and in an alloy it also counts how the atoms share the space.", "Our own script averages the atoms' charges, and gives any maximum of the density on a bond between two like atoms of a non-metal or metalloid to those atoms.", "The values leave out spin–orbit coupling.", "The remaining notes are on the crystal's structure and ground state.", "r²SCAN+rVV10 can choose the wrong magnetic order, or give one to a crystal that really has none."], "caution": "The crystal's structure or ground state is in some doubt; see the notes after the results.", "values": {"mean_charges_e": {"C": -0.03, "Sb": 3.39, "H": 0.04, "S": 0.37, "F": -0.73}, "charges_of_unlike_sites_e": {"C1": -0.17, "C2": -0.01, "C3": 0.01, "C4": 0.0, "C5": 0.06, "C6": -0.27, "C7": 0.01, "C8": 0.01, "C9": 0.07, "C10": 0.0, "H1": 0.14, "H2": 0.04, "H3": 0.03, "H4": 0.01, "H5": 0.03, "H6": 0.02, "H7": 0.04, "H8": 0.05, "H9": 0.01, "H10": 0.02, "H11": 0.03}, "mean_basin_volumes_Å3": {"C": 9.0, "Sb": 8.2, "H": 6.4, "S": 24.5, "F": 16.8}}, "structure": {"cell": {"a": 7.299, "b": 8.356, "c": 9.589, "alpha": 100.79, "beta": 112.06, "gamma": 106.64}, "sites": [["C", "2i", 0.0779, 0.4684, 0.5368], ["C", "2i", 0.1125, 0.3224, 0.4685], ["C", "2i", 0.2876, 0.3033, 0.5758], ["C", "2i", 0.2603, 0.5703, 0.2268], ["C", "2i", 0.3922, 0.1753, 0.5655], ["C", "2i", 0.3903, 0.4342, 0.7268], ["C", "2i", 0.3936, 0.0905, 0.6955], ["C", "2i", 0.373, 0.715, 0.3926], ["C", "2i", 0.4185, 0.5774, 0.1539], ["C", "2i", 0.5065, 0.2358, 0.8611], ["Sb", "1a", 0, 0, 0], ["H", "2i", 0.0136, 0.2391, 0.3448], ["H", "2i", 0.125, 0.5912, 0.1445], ["H", "2i", 0.199, 0.4386, 0.2345], ["H", "2i", 0.2289, 0.0119, 0.6679], ["H", "2i", 0.3095, 0.0764, 0.4467], ["H", "2i", 0.288, 0.8033, 0.3939], ["H", "2i", 0.3405, 0.4726, 0.0389], ["H", "2i", 0.3518, 0.7793, 0.059], ["H", "2i", 0.3739, 0.6564, 0.4853], ["H", "2i", 0.3982, 0.2253, 0.9155], ["H", "2i", 0.4764, 0.0002, 0.6951], ["S", "2i", 0.2687, 0.5787, 0.7369], ["F", "2i", 0.0104, 0.1738, 0.8978], ["F", "2i", 0.1548, 0.9135, 0.9059], ["F", "2i", 0.2608, 0.1586, 0.1801]], "relaxed_in": "r²SCAN+rVV10", "starting_structure": "a measured one from the Crystallography Open Database"}, "ground_state": {"method": "r²SCAN+rVV10", "program": "our DFT code", "energy_above_hull_meV_per_atom": 110, "magnetic_order": "ferromagnetic", "kind_of_order_is_decided_in_this_method": false}, "notes_on_the_results": {"notes": ["The basins leave out 2% of the cell, where the density is under 0.001 electrons per bohr³.", "The remaining notes are on the crystal's structure and ground state.", "The magnetic order is undecided, since no order with opposed spins was tried.", "Where a spin is spread over several atoms, as here, the gap in r²SCAN+rVV10 was typically about half of HSE06's in our tests."]}, "run_times": {"this_property": ["Our DFT code, r²SCAN+rVV10 single point with Bader charges (51 atoms, 80 k-points, spin-polarised): 75 s on 16 vCPUs (AMD EPYC)."]}}